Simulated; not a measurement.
{"formula": "Cu2SnV3(PO4)6", "space_group": "P1", "property": "Mössbauer parameters", "of": {"nucleus": "119Sn"}, "method": {"name": "r²SCAN", "program": "dft", "known_error": "In our tests its isomer shifts missed 27 measured ones by 0.12 mm/s on average, and its splittings were typically a quarter off, and too large for tin(II)."}, "notes": ["The parameters are for atoms at rest. Velocities are for the γ ray of 23.87 keV. They are calculated without the U, on the structure and in the magnetic order that r²SCAN+U gave. The splitting has the sign of eQVzz, for the excited level's tabulated quadrupole moment Q of −132 mb (Stone, IAEA, INDC(NDS)-0833, 2021).", "The hyperfine field rests on the calculated magnetic order, leaves out its orbital and dipolar parts, and isn't given as a value. At Sb in Pd₂MnSb it was 15% too large (Phys. Rev. C 13, OSTI 7362589).", "The isomer shift is against CaSnO₃ or SnO₂, from the density at the nucleus by a straight line that is fitted to the measured shifts of 27 sites. How well it ranks similar crystals hasn't been tested.", "Spin–orbit coupling is left out, which can move the gradients at and beside Sn. In our tests it moved some heavy elements' by next to nothing, and Bi's in Bi₂Se₃ by over half.", "The gradients are those of the magnetic state, whose order, uneven filling of the orbitals or slight distortion can give a site a gradient or an asymmetry that the structure's symmetry forbids.", "Where the asymmetry is near 1, the signs and Vzz's axis say little.", "The remaining notes are on the crystal's structure and ground state.", "r²SCAN binds monovalent Cu in oxides too weakly against divalent Cu and the metal, by about 0.1 eV for each Cu atom in our test against measurement. So it makes Cu₂O unstable against CuO and Cu, though the real one is stable.", "r²SCAN+U can choose the wrong magnetic order, or give one to a crystal that really has none.", "With a U, an order of the d orbitals can distort a crystal far more than it really does."], "caution": "The crystal's structure or ground state is in some doubt; see the notes after the results.", "values": {"sites": {"Sn": {"isomer_shift_mm_per_s": -0.27, "quadrupole_splitting_mm_per_s": -0.06, "Vzz_1e21_V_per_m2": 0.61, "asymmetry": 0.9, "Vzz_axis": "towards a neighbouring O", "contact_hyperfine_field_T": null}}}, "structure": {"cell": {"a": 8.495, "b": 8.547, "c": 8.558, "alpha": 60.25, "beta": 60.85, "gamma": 60.32}, "sites": [["Cu", "1a", 0, 0, 0], ["Cu", "1a", 0.4649, 0.5187, 0.4024], ["Sn", "1a", 0.9018, 0.381, 0.2484], ["V", "1a", 0.0472, 0.6644, 0.5359], ["V", "1a", 0.4003, 0.8773, 0.744], ["V", "1a", 0.558, 0.1617, 0.024], ["P", "1a", 0.2265, 0.2691, 0.8479], ["P", "1a", 0.2351, 0.5584, 0.1439], ["P", "1a", 0.2364, 0.9752, 0.4257], ["P", "1a", 0.7159, 0.4855, 0.6423], ["P", "1a", 0.7204, 0.0622, 0.3549], ["P", "1a", 0.7252, 0.7754, 0.9245], ["O", "1a", 0.043, 0.3169, 0.0095], ["O", "1a", 0.0454, 0.5379, 0.195], ["O", "1a", 0.0472, 0.1345, 0.4059], ["O", "1a", 0.2167, 0.1016, 0.8306], ["O", "1a", 0.225, 0.7567, 0.983], ["O", "1a", 0.2299, 0.4352, 0.6599], ["O", "1a", 0.2397, 0.9474, 0.6167], ["O", "1a", 0.2423, 0.7836, 0.4436], ["O", "1a", 0.2437, 0.5718, 0.313], ["O", "1a", 0.4067, 0.2127, 0.8854], ["O", "1a", 0.4077, 0.0232, 0.2605], ["O", "1a", 0.4084, 0.3979, 0.0839], ["O", "1a", 0.534, 0.6425, 0.7027], ["O", "1a", 0.5421, 0.0213, 0.5073], ["O", "1a", 0.5492, 0.8338, 0.8728], ["O", "1a", 0.6967, 0.4751, 0.4742], ["O", "1a", 0.7007, 0.2594, 0.3395], ["O", "1a", 0.7093, 0.6065, 0.1138], ["O", "1a", 0.7243, 0.2942, 0.8052], ["O", "1a", 0.7256, 0.9362, 0.9556], ["O", "1a", 0.7378, 0.0823, 0.1551], ["O", "1a", 0.8962, 0.526, 0.579], ["O", "1a", 0.9062, 0.9087, 0.3853], ["O", "1a", 0.9086, 0.7182, 0.7685]], "relaxed_in": "r²SCAN+U (U = 1 eV on V)", "starting_structure": "a calculated one from the Materials Project"}, "ground_state": {"method": "r²SCAN+U", "program": "dft", "energy_above_hull_meV_per_atom": 29, "magnetic_order": "ferrimagnetic"}, "notes_on_the_results": {"notes": ["At Sn the calculation gives a contact hyperfine field of +1.6 T, counted as positive along the crystal's net spin moment.", "By Löwdin's projections, Sn's valence shell holds 0.75 s and 1.38 p electrons, of which the p orbital along the axis of Vzz holds 0.46 electrons, and the two across it 0.46 each on average. These counts move charge from anions to cations, so they compare only between sites with like neighbours, and to about 0.03 electron. In our tests an imbalance of under 0.2 electron followed the gradient poorly. In a few test crystals an s electron was worth about +3.6 mm/s of shift, and a p electron −0.4.", "The remaining notes are on the crystal's structure and ground state.", "The crystal's relaxation moved far from the starting structure.", "The crystal's relaxation began in space group R3 with 36 atoms in the primitive cell, and didn't keep that symmetry.", "The electrons with a U may settle in several states, and this is the lowest that a search found in this cell.", "The ground state's band edges weren't searched for again with spin–orbit coupling, so its gap with that may be too wide.", "The crystal has moments on Cu, which has no U, and in our tests on such compounds so narrow a gap in r²SCAN+U was typically a seventh of HSE06's."]}, "run_times": {"this_property": ["r²SCAN single point, 3 runs (36 atoms, spin-polarised): from 2.0 min (3×3×3 k-mesh) to 11 min (6×6×6 k-mesh) on 16 vCPUs (AMD EPYC), summing to 21 min.", "r²SCAN single point with electric field gradients, 2 runs (36 atoms, spin-polarised): 3.5 min (5×5×5 k-mesh) and 8.6 min (6×6×6 k-mesh) on 16 vCPUs (AMD EPYC).", "Together these used 8.9 vCPU-hours."]}}